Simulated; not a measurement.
{"formula": "YCuOS", "space_group": "P2_1", "property": "relaxed structure and formation energy", "method": {"name": "r²SCAN", "program": "dft", "known_error": "On compounds other than oxides and halides in our tests, it missed measured formation enthalpies by 0.06 eV per atom and volumes by 1.6% on average. Its competing phases and elements may have used any of our builds. Put on one zero, their energies agreed within 0.13 meV per atom in nine of ten, but about one magnetic run in fifty ended in another state."}, "notes": ["A learned potential took the relaxation's first steps, and DFT finished it. No distortion of lower symmetry was looked for, except any that an order of spins or orbitals brings, so the crystal may be unstable against one.", "The hull is built from a list of measured and predicted phases of these elements, in the same method. Most of those were relaxed by a learned potential and then loosely by DFT, which in a few left the potential's cell as it was.", "In our tests the cohesive energies of 22 transition metals missed by 0.4 eV per atom on average, and a compound carries its elements' errors in proportion.", "A label such as Y1 counts that element's sites, in the structure's order.", "r²SCAN puts Cu's and Ag's filled d levels too high, so such a compound's gap is typically 0.6 to 1.1 eV too narrow, and can close."], "values": {"formation_energy_eV_per_atom": -2.143, "energy_above_hull_meV_per_atom": 138, "cohesive_energy_eV_per_atom": 5.6, "band_gap_eV": 2.07, "gap_is_direct": false, "least_direct_gap_eV": 2.19, "density_g_per_cm3": 4.09, "volume_Å3_per_atom": 20.36, "magnetic_order": "none", "dimensions_of_bonding": 3, "is_polar": true, "nearest_neighbours_Å": {"Cu–S": 2.12, "Y–O": 2.24}, "neighbours": {"Y1 and Y2": "4 O at 2.24 to 2.26 Å and 2 S at 2.82 to 2.83 Å", "Cu1 and Cu2": "2 S at 2.12 to 2.14 Å (173 to 177° apart) and 2 Cu at 2.80 to 2.85 Å", "O1 and O2": "4 Y at 2.24 to 2.26 Å", "S1 and S2": "2 Cu at 2.12 to 2.14 Å (82 to 84° apart) and 2 Y at 2.82 to 2.83 Å"}, "shortest_distances_of_other_pairs_Å": {"Y–Cu": 3.44, "Y–Y": 3.52}, "lowest_mixture_of_other_formulas": [{"formula": "Y2O2S", "space_group": "P-3m1", "share_of_atoms": 0.625, "formation_energy_eV_per_atom": -3.516, "structure_is_from": "the Materials Project"}, {"formula": "Cu3S2", "space_group": "P-42_1m", "share_of_atoms": 0.312, "formation_energy_eV_per_atom": -0.267, "structure_is_by_analogy": true}, {"formula": "Cu", "share_of_atoms": 0.062}], "energy_above_that_mixture_meV_per_atom": 138}, "structure": {"cell": {"a": 5.605, "b": 5.603, "c": 10.381, "beta": 91.95}, "sites": [["Y", "2a", 0.0056, 0.0003, 0.1027], ["Y", "2a", 0.4945, 0.0002, 0.8966], ["Cu", "2a", 0.0007, 0.0188, 0.6913], ["Cu", "2a", 0.2576, 0.27, 0.5012], ["O", "2a", 0.25, 0.2487, 0.0006], ["O", "2a", 0.2509, 0.7495, 1], ["S", "2a", 0.2666, 0.2494, 0.2974], ["S", "2a", 0.2697, 0.289, 0.7054]], "relaxed_in": "r²SCAN", "before_relaxation": {"source": "a calculated one from the Open Quantum Materials Database", "space_group": "P2_1", "cell": {"a": 5.62, "b": 5.618, "c": 10.431, "beta": 92.01}, "sites": [["Y", "2a", 0.0062, 0.0002, 0.104], ["Y", "2a", 0.4942, 0, 0.896], ["Cu", "2a", 0.0008, 0.0196, 0.6898], ["Cu", "2a", 0.276, 0.2723, 0.5015], ["O", "2a", 0.2493, 0.2483, 0.0005], ["O", "2a", 0.2505, 0.7494, 0.9999], ["S", "2a", 0.2697, 0.2512, 0.297], ["S", "2a", 0.273, 0.289, 0.7059]]}}, "notes_on_the_results": {"notes": ["Through its 4 O and 2 S, each Y shares edges with 6 Y, and corners with 2 Y (Y–O–Y 123°). That count leaves out Cu.", "The formation energy is relative to hcp Y (ferromagnetic in r²SCAN, unlike the real metal; the moments lower that metal by about 40 meV per Y atom), fcc Cu, O₂ molecules and orthorhombic S₈.", "Another structure of this formula, one built by analogy with a form of LaCuOS, in space group P4/nmm, lies 102 meV per atom below the crystal. That structure has a formation energy of −2.245 eV per atom and 15.1 Å³ per atom, and is listed with 8 atoms in its primitive cell. On its own mesh of k-points, that structure's gap is 1.9 eV in r²SCAN.", "No moments survive from a start with parallel spins.", "The band gap is indirect, from the zone-boundary point k = (0.5, 0.5, 0) to Γ. The least direct gap lies at Γ. Here k is in the reciprocal axes of the conventional cell."]}, "run_times": {"relaxation_and_ground_state": ["The learned potential PET-MAD, first guess at the structure, which DFT may not use (16 atoms): 13 s on 4 vCPUs (AMD EPYC).", "r²SCAN single point (16 atoms, 36 k-points, spin-polarised): 64 s on 4 vCPUs (Intel Xeon).", "r²SCAN single point (16 atoms, 140 k-points): 18 s on 16 vCPUs (Intel Xeon).", "r²SCAN relaxation (16 atoms, 36 k-points, 4 steps): 12 s on 16 vCPUs (Intel Xeon).", "r²SCAN single point with band energies, 2 runs (16 atoms, 36 k-points): 7 s (bands at 33 k-points) and 28 s (bands at 73 k-points) on 16 vCPUs.", "Together these used 22 vCPU-minutes."]}}